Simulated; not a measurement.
{"formula": "Li3P", "space_group": "P6_3/mmc", "property": "point defect", "of": {"defect": "interstitial P"}, "method": {"name": "HSE06 supercell at one k-point, with the atoms held where r²SCAN left them after a search in PBEsol, and corrected for its size", "program": "VASP 6.6.1, with our DFT code for the band gap and the permittivities, and pydefect 0.10.1 for the correction", "known_error": "This sort of defect wasn't checked systematically, but donors' levels deeper than 0.1 eV were 0.3 eV from measured ones on average, and anion vacancies' 0.5 eV; it binds localised holes less deeply than our study in r²SCAN, by up to 2 eV in the widest gaps."}, "notes": ["Charges from +3 to −3 were calculated, in a supercell of 64 atoms whose images lie 10.5 Å apart. There, at one mean-value k-point, away from Γ, VASP relaxed 29 defect structures with PBEsol, and then, with r²SCAN, the best at each charge that the defect held. A relaxation stops, often at its first step in the second functional, once it is predicted to gain under 4 meV more in the first or 8 meV in the second, and that gain is counted. One that runs out of steps may have up to 50 meV left. The size correction (after Kumagai and Oba) uses a static permittivity of 10.9 to 11.0 by axis.", "VASP then ran HSE06 on six of the defect's structures and on the perfect cell, with the atoms held. Those are the states that were stable in r²SCAN or might become so, and the hybrid hasn't tested any other charge. The valence-band top is the perfect cell's highest level, moved by r²SCAN's step from its k-point to the true top, and the gap of 1.3 eV is HSE06's by our DFT code.", "The search stops at a charge of +3, though the defect has more electrons to lose. So a level may be missing where the Fermi level is low."], "caution": "Some of these results are doubtful; see the notes after them.", "structure": {"cell": {"a": 4.229, "c": 7.557}, "sites": [["Li", "2b", 0, 0, 0.25], ["Li", "4f", "1/3", "2/3", 0.5843], ["P", "2c", "1/3", "2/3", 0.25]], "relaxed_in": "r²SCAN", "starting_structure": "a measured one from the Crystallography Open Database"}, "values": {"host_band_gap_eV": 1.3, "stable_charges": [3, 1, -1], "further_charges_may_be_stable": true, "transition_levels": [{"charges": "+3/+1", "above_valence_band_eV": 0.39, "below_conduction_band_eV": 0.91}, {"charges": "+1/-1", "above_valence_band_eV": 0.63, "below_conduction_band_eV": 0.68}]}, "ground_state": {"method": "r²SCAN", "program": "our DFT code", "energy_above_hull_meV_per_atom": 0, "magnetic_order": "none"}, "notes_on_the_results": {"notes": ["As the Fermi level rises through the gap, the defect's charge goes from +3 to +1, then −1. (+3/+1) lies 0.39 eV above the valence-band top and 0.91 eV below the conduction-band bottom. It takes more than one electron at once (negative U), and there the charge +2 lies 0.36 eV higher. (+1/−1) lies 0.63 eV above the valence-band top and 0.68 eV below the conduction-band bottom. It takes more than one electron at once, but there the charge 0 lies 0.09 eV higher, so near that a negative U isn't shown.", "Counting from the valence-band top, the study from r²SCAN's energies, in the same gap, has (+3/+1) at 0.41 eV; (+1/0) at 0.60 eV; (0/−1) at 0.65 eV. That study's energy at a charge of 0 isn't plain r²SCAN's, whose self-interaction tends to spread a carrier. The trapped hole's energy is taken from its orbital, as calculated in the same structure without that carrier.", "At a charge of −1, it has 1 P at 2.15 Å and 6 Li at 2.43 to 2.58 Å, and one Li atom has moved 2.0 Å away from it. At a charge of +1, it has 8 Li at 2.27 to 2.71 Å and 2 P at 2.27 Å, and one Li atom has moved 1.1 Å away from it. At a charge of +3, it has 3 P at 2.24 to 2.27 Å and 5 Li at 2.63 to 2.72 Å, and one Li atom has moved 1.9 Å away from it.", "With self-interaction taken out, the study in r²SCAN traps a hole 0.65 eV from the valence-band top, at a charge of 0. Methods can differ by half an eV or more on such a carrier, even on one structure.", "Only its likeliest places were calculated, so a lower one may have been missed. At a charge of −1 it has pushed one Li so far that it may have taken that atom's site, and left that atom as the interstitial. The two may then cost less apart. Only the nearest neighbours are listed, so longer bonds may be left out.", "The remaining notes are on the crystal's structure and ground state.", "Learned potentials relaxed some other structures of this formula and put them higher, and DFT didn't calculate them, so one may still be lower.", "At its size, the gap in r²SCAN is typically 20 to 40% too narrow, by our tests, and can be under half the real one."]}, "run_times": {"this_property": ["Our DFT code, r²SCAN single point (8 atoms, 108 k-points): 4 s on 4 vCPUs (Intel Xeon).", "Our DFT code, HSE06 single point with band energies (8 atoms, 196 k-points, bands at 2 k-points): 25 s on 16 vCPUs (Intel Xeon).", "Our DFT code, r²SCAN single point with band energies (8 atoms, 196 k-points, bands at 4 k-points): 6 s on 4 vCPUs (Intel Xeon).", "Our DFT code, r²SCAN DFPT Γ-point phonons, permittivity and Born charges with their ground state (8 atoms, 196 k-points, further k-points of its own for the field's response): 17 s on 16 vCPUs (Intel Xeon).", "pydefect, finite-size charge corrections, 42 runs: 2 to 3 s each on 4 vCPUs, summing to 90 s.", "Its runs, timed or not, include those on the perfect crystal, and the semilocal search for the defect's structures."]}}